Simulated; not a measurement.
{"formula": "PbB4O7", "space_group": "Pmn2_1", "property": "point defect", "of": {"defect": "Be on B's site", "site": ["B", "4b", 0.2485, 0.8233, 0.9653]}, "method": {"name": "HSE06 supercell at one k-point, with the atoms held where r²SCAN left them after a search in PBEsol, and corrected for its size", "program": "VASP 6.6.1, with our DFT code for the band gap and the permittivities, and pydefect 0.10.1 for the correction", "known_error": "Only two deep acceptors' levels were checked, which were 0.06 and 0.13 eV deeper than measured; it binds localised holes less deeply than our study in r²SCAN, by up to 2 eV in the widest gaps."}, "notes": ["Charges from +1 to −1 were calculated, in a supercell of 120 atoms whose images lie 9.6 Å apart. There, at one mean-value k-point, away from Γ, VASP relaxed nine defect structures with PBEsol, and then, with r²SCAN, the best at each charge that the defect held. A relaxation stops, often at its first step in the second functional, once it is predicted to gain under 4 meV more in the first or 8 meV in the second, and that gain is counted. One that runs out of steps may have up to 50 meV left. The size correction (after Kumagai and Oba) uses a static permittivity of 12 to 22 by axis. Of two sites it is on the one that is lowest at a charge of −1, by 0.33 eV in PBEsol. Its other charges were started only there, and on another site its levels may differ.", "Only the nearest neighbours are listed, so longer bonds may be left out.", "In such a compound of Pb, HSE06's gap may be too wide as well as too narrow, and the levels' depths err with it.", "The remaining notes are on the crystal's structure and ground state.", "The gap in r²SCAN is typically 20 to 30% too narrow, by our tests.", "With spin–orbit coupling a gap in r²SCAN is usually too narrow, so it needn't be nearer the real one than the gap without."], "caution": "Some of these results are doubtful; see the notes after them.", "values": {"host_band_gap_eV": 5.63, "stable_charges": [0, -1], "further_charges_may_be_stable": true, "transition_levels": [{"charges": "0/-1", "above_valence_band_eV": null, "below_conduction_band_eV": null}]}, "structure": {"cell": {"a": 10.858, "b": 4.46, "c": 4.249}, "sites": [["Pb", "2a", 0, 0.1962, 0], ["B", "4b", 0.1221, 0.6741, 0.4926], ["B", "4b", 0.2485, 0.8233, 0.9653], ["O", "2a", 0, 0.7641, 0.3852], ["O", "4b", 0.1367, 0.7304, 0.8245], ["O", "4b", 0.1446, 0.3609, 0.419], ["O", "4b", 0.2194, 0.872, 0.3197]], "relaxed_in": "r²SCAN", "starting_structure": "a measured one from the Crystallography Open Database"}, "ground_state": {"method": "r²SCAN", "program": "our DFT code", "energy_above_hull_meV_per_atom": 0, "magnetic_order": "none"}, "notes_on_the_results": {"notes": ["VASP then ran HSE06 on two of the defect's structures and on the perfect cell, with the atoms held. Those are the states that were stable in r²SCAN or might become so, and the hybrid hasn't tested any other charge. The valence-band top is the perfect cell's highest level, moved by r²SCAN's step from its k-point to the true top, and the gap of 5.6 eV is HSE06's by our DFT code. These values leave out spin–orbit coupling, which narrows the ground state's gap by 0.58 eV.", "As the Fermi level rises through the gap, the defect's charge goes from 0 to −1. (0/−1) isn't settled: at a charge of 0, the study in r²SCAN, with self-interaction taken out, traps its hole, and the hybrid binds it less than that study does, and by under 0.6 eV if at all, on a structure from that study. It isn't known whether the defect can turn positive.", "Counting from the valence-band top, the study from r²SCAN's energies, in the same gap, has (0/−1) at 0.85 eV. That study's energy at a charge of 0 isn't plain r²SCAN's, whose self-interaction tends to spread a carrier. The trapped hole's energy is taken from its orbital, as calculated in the same structure without that carrier.", "At a charge of −1, it has 4 O at 1.55 to 1.66 Å, where B had 4 O at 1.42 to 1.55 Å.", "With self-interaction taken out, the study in r²SCAN traps a hole 0.85 eV from the valence-band top, at a charge of 0. Methods can differ by half an eV or more on such a carrier, even on one structure.", "These further numbers aren't settled. A state at a charge of 0 isn't counted, since a carrier is bound less than in r²SCAN with its self-interaction taken out. If it is counted, then by HSE06's own states, at 0 and −1, (0/−1) lies 0.20 eV above the valence-band top.", "No starting structure put a second hole into the first one's distortion, so a state with two may lie lower than any here, which would deepen its level or add one."]}, "run_times": {"this_property": ["Our DFT code, r²SCAN single point (24 atoms, 60 k-points): 11 s on 4 vCPUs (AMD EPYC).", "Our DFT code, HSE06 single point with band energies (24 atoms, 36 k-points, bands at 3 k-points): 42 s on 16 vCPUs (AMD EPYC).", "Our DFT code, r²SCAN single point with band energies (24 atoms, 147 k-points, bands at 4 k-points): 23 s on 4 vCPUs (Intel Xeon).", "Our DFT code, r²SCAN DFPT Γ-point phonons, permittivity and Born charges with their ground state (24 atoms, 60 k-points, further k-points of its own for the field's response): 50 s on 16 vCPUs (AMD EPYC).", "pydefect, finite-size charge corrections, 18 runs: 1 to 3 s each on 4 vCPUs (AMD EPYC), summing to 35 s.", "Its runs, timed or not, include those on the perfect crystal, and the semilocal search for the defect's structures."]}}